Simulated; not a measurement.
{"formula": "Ta2WFe", "space_group": "Fm-3m", "property": "plasma frequency and Fermi velocity", "method": {"name": "r²SCAN", "program": "The DFT code and BoltzTraP2 26.3.1", "known_error": "In our tests on 28 metals, its plasma frequencies missed the measured ones by 13% in the median and were mostly too high, most of all in the magnets Fe and FeSn, at 1.7 and 2.6 times the measured."}, "notes": ["BoltzTraP2 interpolated the bands from 990 irreducible k-points. The sums over the Fermi surface are at 300 K, without spin–orbit coupling. The plasma frequency is Drude's, unscreened. All electrons are taken to have one mean free path λ, which isn't calculated. Correlations that make electrons heavier are left out.", "These are the figures of the magnetic order that is given, and can change much with that order.", "The remaining notes are on the crystal's structure and ground state.", "r²SCAN puts the magnetic metals Cr, Fe and Co too low in energy beside many of their compounds, so one that has been made can seem unstable, most of all where that element is among its competing phases.", "r²SCAN can give a metal moments that are too large, or that the real one lacks, and can choose the wrong order."], "caution": "The crystal's structure or ground state is in some doubt; see the notes after the results.", "structure": {"cell": {"a": 6.302}, "sites": [["Ta", "8c", 0.25, 0.25, 0.25], ["W", "4a", 0, 0, 0], ["Fe", "4b", 0.5, 0.5, 0.5]], "relaxed_in": "r²SCAN", "starting_structure": "a calculated one from the Alexandria database"}, "values": {"plasma_frequency_eV": 3.88, "rms_fermi_velocity_1e5_m_per_s": 4.23, "resistivity_times_mean_free_path_1e-16_ohm_m2": 15.4}, "ground_state": {"method": "r²SCAN", "program": "dft", "energy_above_hull_meV_per_atom": 87, "magnetic_order": "antiferromagnetic", "kind_of_order_is_decided_in_this_method": false}, "notes_on_the_results": {"notes": ["On their own k-mesh, these sums have 0.50 states per eV and atom at the Fermi level.", "The remaining notes are on the crystal's structure and ground state.", "The magnetic order is undecided, since the lowest states are too close to rank with confidence."]}, "run_times": {"this_property": ["r²SCAN single point with band energies, 8 runs (8 atoms, 1,728 k-points, spin-polarised): from 31 s (bands at 72 k-points) to 95 s (bands at 320 k-points) on 16 vCPUs (Intel Xeon), summing to 8.1 min.", "BoltzTraP2, band interpolation and Boltzmann transport, 4 runs (8 atoms, 16 bands): from 5 s (72 irreducible k-points) to 10 s (990 irreducible k-points) on 4 vCPUs (AMD EPYC), summing to 26 s.", "Together these used 2.2 vCPU-hours."]}}